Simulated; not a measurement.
{"material": "amorphous Hf₇₉Zr₂₁ oxynitride with 7% N", "nominal_atomic_percent": {"Hf": 26.94, "N": 4.61, "O": 61.29, "Zr": 7.16}, "how_its_cells_were_made": "The learned potential PET-MAD-S 1.6 cooled 6 melts of about 98 atoms (starting temperature 4200 to 4500 K) at 94 to 280 K/ps, with its pressure corrected to DFT's, to 45% of their starting temperature, and then to 300 K in a few ps. VASP, in r²SCAN+rVV10 without spin, then relaxed each glass's atoms and volume at 0 K. Springs kept the hot anions from pairing. So fast a quench leaves more disorder than a real glass has, and the composition may really crystallise or unmix.", "cell": "Number 5 of 6. One cell's values scatter about the glass's.", "atoms_in_the_cell": {"Hf": 26, "N": 4, "O": 60, "Zr": 7}, "structure": {"method": "A learned potential's quench, last relaxed in r²SCAN+rVV10 by our DFT code.", "cubic_cell_side_angstrom": 10.745, "positions_angstrom": {"Hf": [[8.59, 10.02, 4.41], [1.89, 6.6, 7.16], [10.08, 9.98, 1.38], [0.63, 8.35, 4.06], [3.1, 3.07, 3.47], [10.69, 2.29, 3.75], [3.75, 0.87, 8.9], [8.92, 4.28, 0.74], [6.84, 10.35, 7.51], [7.34, 5.29, 4.97], [2.37, 6.22, 2.27], [8.37, 4.86, 8.01], [5.15, 6.93, 7.49], [3.01, 9.88, 3.16], [9.56, 1.84, 9.2], [1.38, 2.36, 0.4], [10.64, 5.35, 4.82], [0.56, 0.08, 6.32], [4.85, 3.28, 6.87], [1.29, 3.18, 7.41], [3.44, 4.72, 9.52], [0.47, 6.64, 10.12], [1.05, 9.78, 9.37], [5.48, 4.85, 1.65], [4.02, 8.16, 0.04], [7.64, 2.11, 2.78]], "N": [[2.9, 7.81, 3.41], [6.9, 3.91, 6.8], [3.38, 2.89, 8.33], [9.58, 8.67, 3.06]], "O": [[1.22, 3.98, 3.83], [5.79, 6.62, 5.53], [10.41, 5.63, 0.83], [7.55, 9.47, 6.01], [4.11, 5.14, 7.35], [9.28, 0.66, 2.73], [1.09, 7.93, 8.43], [3.04, 9.69, 9.79], [7.39, 1.04, 4.58], [8.28, 8.79, 0.84], [3.7, 1.05, 3.19], [6.84, 8.58, 3.36], [3.9, 6.84, 9.16], [1.28, 1.95, 5.86], [8.29, 3.62, 9.63], [0.66, 7.1, 5.71], [9.67, 3.52, 5.01], [4.99, 0.83, 7.16], [4.62, 9.48, 4.54], [5.12, 4.71, 10.48], [5.97, 8.39, 10.45], [4.68, 2.98, 2.05], [3.22, 1.52, 0.0], [8.77, 0.52, 10.62], [5.25, 8.99, 7.59], [9.85, 3.24, 7.59], [5.5, 0.53, 9.93], [0.69, 0.29, 0.2], [2.35, 4.16, 0.44], [4.17, 9.76, 1.5], [7.76, 9.37, 8.96], [7.99, 1.29, 7.7], [2.35, 10.66, 7.6], [9.39, 3.19, 2.49], [4.58, 6.86, 1.61], [3.4, 7.72, 6.47], [7.12, 3.61, 1.49], [6.88, 6.38, 8.41], [2.01, 9.91, 5.1], [0.63, 6.48, 3.23], [3.97, 3.07, 5.21], [10.21, 2.83, 0.16], [7.14, 3.46, 4.23], [1.5, 5.31, 8.83], [1.47, 2.0, 2.4], [7.69, 6.14, 0.72], [9.38, 6.34, 9.14], [2.19, 7.1, 0.46], [10.47, 0.03, 8.16], [9.8, 0.99, 5.23], [6.6, 0.71, 1.71], [0.93, 2.1, 9.08], [1.09, 9.81, 2.56], [10.66, 8.58, 10.61], [1.28, 4.82, 6.32], [8.88, 5.92, 3.75], [6.43, 5.98, 3.16], [10.23, 9.36, 5.46], [3.76, 4.98, 3.06], [8.96, 5.67, 6.25]], "Zr": [[3.79, 9.73, 6.31], [5.06, 7.53, 3.73], [7.06, 10.27, 0.06], [4.63, 1.09, 1.35], [8.11, 7.33, 2.45], [7.82, 7.47, 9.87], [8.22, 2.38, 5.93]]}}, "density": {"method": "The volume that VASP's r²SCAN+rVV10 gave after the learned potential's quench.", "known_error": "It was 4% from the measured density (root mean square) in 45 oxide glasses and dense films.", "g_per_cm3": 8.43}, "thermal_conductivity": {"method": "Calculated by the harmonic theory of Allen and Feldman, in r²SCAN+rVV10 without spin, by our plane-wave PAW DFT code. That relaxed the cell's atoms again at its volume, to 0.003 eV/Å, and found its force constants by perturbation theory, at 500 eV and Γ. They were interpolated to 4×4×4 wavevectors, with the long-ranged forces of the Born charges. A mode's diffusivity sums its couplings to the others by the heat flux, and we gave that sum's delta function a Gaussian's standard deviation of 1.1 meV, which is four spacings of the lower half of the modes. The modes have Bose–Einstein statistics, and the structure is frozen at every temperature. Anharmonicity, the long free paths of sound waves, any electrons' heat and a film's interfaces are left out.", "known_error": "It usually reads low, and it failed its check on films. For about 55 bulk oxide glasses at room temperature, it gave a median 0.8 of the measured value, and 0.65 to 1.1 for eight in ten. About a quarter of those were measured as diffusivities, which we multiplied by our own heat capacities. For 19 oxide and nitride films the median was 0.8 too, but that range was 0.5 to 1.6, and it predicted the changes between one laboratory's films no better than assuming none. In–Zn and In–Ga–Zn oxides read 0.45 to 0.75, and no oxide of Hf or Zr could be checked. Other temperatures are nearly unchecked, and the cold values can be much lower still, as Si₃N₄'s was at 100 K.", "cautions": ["Some of these results are doubtful; see the notes after them."], "at_300_k_w_per_m_k": 0.808, "along_x_y_and_z_at_300_k_w_per_m_k": [0.819, 0.817, 0.789], "by_temperature_w_per_m_k": {"100 K": 0.4, "150 K": 0.55, "200 K": 0.664, "250 K": 0.748, "300 K": 0.808, "400 K": 0.884, "500 K": 0.926, "600 K": 0.951}, "notes_on_the_results": {"cautions": ["In this cell, the Bragg reflections are near or over our limit for a glass, so there may be some crystalline order."]}}, "dielectric_response": {"method": "Perturbation theory in r²SCAN+rVV10 by our DFT code, on a shifted 2×2×2 mesh, with the ions' part from the harmonic modes at Γ. One soft mode can dominate that part in a cell.", "known_error": "These weren't themselves checked against measurements. In 356 oxide cells both constants were a median 2% above those of a method in VASP, whose static constant erred by about 25% against measured oxides. That one was 1.6 to 1.8 times too high for five of nine films with much La or Zr, and only 0.4 to 0.6 of the four highest measured constants, those of Nb₂O₅, SrTa₂O₆, LaLuO₃ and a bismuth borate.", "electronic_dielectric_constant": 4.54, "static_dielectric_constant": 19.8, "mean_born_charges_e": {"Hf": 5.01, "N": -3.19, "O": -2.55, "Zr": 5.05}}, "notes_on_the_results": {"remarks": ["2 of the 6 melts showed Bragg peaks at first, and ended amorphous only when cooled again, faster."]}, "run_times": ["r²SCAN+rVV10 relaxation, perturbation theory with a field and Allen–Feldman sums in our DFT code (97 atoms): 762 s on 16 vCPUs (AMD EPYC)."]}